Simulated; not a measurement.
{"formula": "TiMnRu2", "space_group": "P4/mmm", "property": "magnetic ground state among collinear orders", "method": {"name": "r²SCAN", "program": "dft", "known_error": "On metals of V to Ni other than oxides and halides in our tests, it told rightly whether a magnet has a net moment or is an antiferromagnet in 82 of 96, made strong magnets' net moments 14% too large on average, and gave moments to 13 of 22 that have no magnetic order. Its competing phases and elements may have used any of our builds. Put on one zero, their energies agreed within 0.13 meV per atom in nine of ten, but about one magnetic run in fifty ended in another state."}, "notes": ["The moments are spins alone, and a site's is that within a sphere whose radius is about 0.4 of its atom's shortest bond.", "The polarisation is averaged over about 0.1 eV.", "Moments that are too large can reverse the polarisation's sign, as they do in iron.", "In our tests r²SCAN made most magnetic metals' net moments too large, a few by over half. A weak moment can be several times too large, and even a large one may not be real."], "caution": "Some of these results are doubtful; see the notes after them.", "structure": {"cell": {"a": 4.259, "c": 3.064}, "sites": [["Ti", "1a", 0, 0, 0], ["Mn", "1c", 0.5, 0.5, 0], ["Ru", "2e", 0, 0.5, 0.5]], "relaxed_in": "r²SCAN", "starting_structure": "a calculated one from the Alexandria database"}, "values": {"magnetic_order": "ferromagnetic", "kind_of_order_is_decided_in_this_method": true, "net_moment_μB_per_formula_unit": 3.27, "magnetisation_T": 0.69, "site_moments_μB": {"Ti": -0.1, "Mn": 3.48}, "spin_polarisation_at_fermi_level_percent": 58, "list_of_orders": [{"order": "parallel spins", "energy_meV_per_magnetic_atom": 0}, {"order": "spins opposed in none of the Mn–Mn pairs at 3.07 Å and 1/4 at 4.26 Å", "energy_meV_per_magnetic_atom": 20}, {"order": "spins opposed in all of the Mn–Mn pairs at 3.07 Å and all at 4.26 Å", "energy_meV_per_magnetic_atom": 50}, {"order": "spins opposed in none of the Mn–Mn pairs at 3.07 Å and half at 4.26 Å", "energy_meV_per_magnetic_atom": 76}]}, "ground_state": {"method": "r²SCAN", "program": "dft", "energy_above_hull_meV_per_atom": 0}, "notes_on_the_results": {"notes": ["By their coarse meshes of k-points, the list's energies can be several meV off.", "This is the lowest state found from ten collinear starts. The list's distances and energies, per Mn, are from rougher runs with fewer k-points, on the structure relaxed from parallel spins. With the two compared states relaxed and with the full k-points, the best other state of short period (spins opposed in all of the pairs at 3.07 Å and all at 4.26 Å) lies 50 meV per Mn higher. An order that turns over less often, as with two layers up and two down, or unevenly, as with one spin in four, lies closer to parallel spins, at +21 meV per Mn with the full k-points, but isn't counted as the best other state. The list leaves out further states, from +91 up."]}}